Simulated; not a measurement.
{"formula": "Ba7SrTi8O24", "space_group": "I4mm", "property": "core-level binding energy in X-ray photoemission", "of": {"line": "O 1s"}, "method": {"name": "HSE06 without the valence electrons' spin–orbit coupling, with a core electron taken out of one atom in a supercell of 80 atoms, and the valence electrons relaxed (ΔSCF)", "program": "dft", "known_error": "In our tests without moments, this calculation in HSE06 missed 25 measured lines of B to Ti by 0.45 eV on average, mostly on the low side."}, "notes": ["The hole leaves the supercell charged. The DFT code adds 0.37 eV for its periodic images, with the electrons' permittivity of 5.0 to 5.7 that it gives in r²SCAN.", "Counted from the valence band's top, an energy tells as much of that top as of the atom's charge, and a spectrum that is counted from the Fermi level would lie higher.", "The sites of O are numbered as the structure lists them, and a value without a site is the mean over its atoms.", "The energies are the calculation's own, with no measured line to set their scale. In the supercell, the DFT code's search for a lower state of the electrons was off. Satellites, vibrations and surfaces are left out.", "The remaining notes are on the crystal's structure and ground state.", "The gap in r²SCAN is typically 20 to 30% too narrow, by our tests."], "values": {"binding_energy_from_the_valence_band_top_eV": 526.4, "binding_energy_from_the_valence_band_top_by_site_eV": {"O1": 526.6, "O2": 526.52, "O3": 526.33, "O4": 526.35, "O5": 526.27, "O6": 526.3}, "counted_from": "the valence band's top"}, "structure": {"cell": {"a": 7.928, "c": 16.353}, "sites": [["Ba", "2a", 0, 0, 0], ["Ba", "2a", 0, 0, 0.2486], ["Ba", "2a", 0, 0, 0.4981], ["Ba", "4b", 0, 0.5, 0.2488], ["Ba", "4b", 0, 0.5, 0.499], ["Sr", "2a", 0, 0, 0.7528], ["Ti", "8c", 0.2482, 0.2482, 0.6292], ["Ti", "8c", 0.2489, 0.2489, 0.8774], ["O", "8c", 0.2455, 0.2455, 0.7406], ["O", "8c", 0.2494, 0.2494, 0.9894], ["O", "8d", 0.2466, 0, 0.8671], ["O", "8d", 0.2481, 0, 0.6189], ["O", "8d", 0.251, 0, 0.1201], ["O", "8d", 0.2511, 0, 0.3679]], "relaxed_in": "r²SCAN", "starting_structure": "an ordered model of a disordered alloy, made by putting other elements into a structure from the Materials Project or the Crystallography Open Database and relaxing it with the learned potential PET-OMat"}, "ground_state": {"method": "r²SCAN", "program": "dft", "energy_above_hull_meV_per_atom": 4, "magnetic_order": "none"}, "notes_on_the_results": {"notes": ["The same calculation in plain r²SCAN gives a mean of 527.74 eV. Part of that difference is the core's own, and alike in all of the element's crystals."]}, "run_times": {"this_property": ["HSE06 single point (40 atoms, 12 k-points): 63 s on 16 vCPUs (AMD EPYC).", "r²SCAN DFPT permittivity and Born charges with their ground state (40 atoms, 36 k-points, further k-points of its own for the field's response): 67 s on 16 vCPUs (AMD EPYC).", "pydefect, image-charge correction: 2 s on 4 vCPUs (AMD EPYC).", "HSE06 ΔSCF core-level binding energy from a ground state and a spin-polarised core-hole run, 6 runs (80 atoms, 6 k-points): 26 to 51 min each on 32 vCPUs (AMD EPYC), summing to 3.6 h.", "r²SCAN single point (40 atoms, 12 k-points): 39 s on 4 vCPUs (AMD EPYC).", "r²SCAN ΔSCF core-level binding energy from a ground state and a spin-polarised core-hole run, 6 runs (80 atoms, 6 k-points): 1.8 to 2.2 min each on 16 vCPUs (AMD EPYC), summing to 12 min.", "Together these used 118 vCPU-hours."]}}